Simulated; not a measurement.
{"formula": "Ba2MgB6O12", "space_group": "R-3", "property": "point defect", "of": {"defect": "B vacancy"}, "method": {"name": "r²SCAN supercell at one k-point, searched from several starting structures in PBEsol, corrected for its size, and set against HSE06's band edges", "program": "VASP 6.6.1, with our DFT code for the band edges and the permittivity, and pydefect 0.10.1 for the correction"}, "notes": ["Charges from +1 to −3 were calculated, in a supercell of 84 atoms whose images lie 9.9 Å apart. There, at one mean-value k-point, away from Γ, VASP relaxed 36 defect structures with PBEsol, and then, with r²SCAN, the best at each charge that the defect held. A relaxation stops, often at its first step in the second functional, once it is predicted to gain under 4 meV more in the first or 8 meV in the second, and that gain is counted. One that runs out of steps may have up to 50 meV left. The size correction (after Kumagai and Oba) uses a static permittivity of 6.5 to 7.8 by axis.", "At a charge of −1 or above, the vacancy's holes can bond the anions around it in many ways. So further starting structures brought those anions together, or moved one towards the empty site. The most promising new structures, if any, were also relaxed in r²SCAN, and count where it finds them clearly lower. A still lower one isn't ruled out.", "The remaining notes are on the crystal's structure and ground state.", "The gap in r²SCAN is typically 20 to 30% too narrow, by our tests."], "caution": "Some of these results are doubtful; see the notes after them.", "structure": {"cell": {"a": 7.079, "c": 16.611}, "sites": [["Ba", "6c", 0, 0, 0.2114], ["Mg", "3a", 0, 0, 0], ["B", "18f", 0.0563, 0.2245, 0.5885], ["O", "18f", 0.005, 0.7674, 0.0794], ["O", "18f", 0.0534, 0.2153, 0.4113]], "relaxed_in": "r²SCAN", "starting_structure": "a measured one from the Crystallography Open Database"}, "values": {"host_band_gap_eV": 7.19, "stable_charges": [1, 0, -1, -2, -3], "transition_levels": [{"charges": "+1/0", "above_valence_band_eV": 2.33, "below_conduction_band_eV": 4.86}, {"charges": "0/-1", "above_valence_band_eV": 2.63, "below_conduction_band_eV": 4.56}, {"charges": "-1/-2", "above_valence_band_eV": 3.4, "below_conduction_band_eV": 3.79}, {"charges": "-2/-3", "above_valence_band_eV": 4.94, "below_conduction_band_eV": 2.26}], "formation_energy_with_fermi_level_at_valence_band_top_eV": {"+1": 1.75, "0": 4.09, "-1": 6.71, "-2": 10.11, "-3": 15.05}, "formation_energy_with_fermi_level_in_mid_gap_eV": 2.92, "growth_for_these_energies": {"favours_the_defect": "most", "chemical_potentials_from_elements_at_0_K_eV": {"B": -5.04}, "in_equilibrium_with": ["O₂ gas at 1000 K and 1 bar", "solid BaB₂O₄ from our own calculations", "solid Mg₂B₂O₅ from the Materials Project"]}, "opposite_growth": {"chemical_potentials_from_elements_at_0_K_eV": {"B": -0.15}, "in_equilibrium_with": ["solid Mg₂B₂O₅ from the Materials Project", "solid BaB₆ from the Materials Project", "solid B₆O from the Materials Project"], "adds_to_formation_energy_eV": 4.89}, "unpaired_electrons": {"+1": 0, "0": 1, "-1": 0, "-2": 1, "-3": 0}, "capture_of_a_carrier": {"charge_before": -1, "captures": "electron", "zero_phonon_line_eV": 3.79, "relaxation_energy_eV": 4.36, "mean_phonon_energy_meV": 47, "huang_rhys_factor": 92.9, "classical_barrier_to_nonradiative_capture_eV": 0.02, "emission_peak_if_radiative_eV": null, "emission_width_at_300_K_eV": null}}, "ground_state": {"method": "r²SCAN", "program": "our DFT code", "energy_above_hull_meV_per_atom": 0, "magnetic_order": "none"}, "notes_on_the_results": {"notes": ["Aligned by the mean electrostatic potential, HSE06's valence-band top lies 0.86 eV below r²SCAN's, and its conduction-band bottom 0.26 eV above r²SCAN's, whose gap is 6.08 eV with the supercell's settings. Unless it is said below, a deep level stays put while those edges move, so its depth changes by that edge's shift.", "At a charge of −3, one O atom nearby moves 1.2 Å, and then has 2 B at 1.37 to 1.55 Å. At a charge of −2, with one unpaired electron and 84% of the atoms' spin on one O, one O atom nearby moves 1.0 Å, and then has 2 B at 1.38 to 1.52 Å. At a charge of −1, one O atom nearby moves 1.2 Å away from the site, and then has 2 B at 1.37 to 1.54 Å, while one other O atom moves 0.8 Å towards the site, and two O have formed a bond of 1.49 Å. At a charge of 0, with one unpaired electron and 64% of the atoms' spin on one O, one O atom nearby moves 1.4 Å, into the empty site, and then has 1 O at 1.38 Å, while one other O atom moves 0.9 Å. At a charge of +1, one O atom nearby moves 1.6 Å, into the empty site, and then has 2 O at 1.45 to 1.48 Å.", "At a charge of −1 the defect can capture an electron from the conduction-band bottom, which frees 3.79 eV. The atoms then move, by 10.3 amu^½ Å in mass-weighted distance, and give 4.36 eV to phonons, which is more than that, so it gives off no light. Of that relaxation, 0.25 eV is the correction for the cell's size, mostly for the ions' polarisation beyond it. The motion and its forces are only those within the cell. By the forces that set off that motion, the phonons' mean energy is 47 meV, and so the Huang–Rhys factor is 93. The two states' parabolas cross 0.02 eV up, which is the classical barrier to capture without light. Any error in HSE06's gap passes into these energies. Stiff modes rule the phonons' mean energy, so the Huang–Rhys factor is a lower bound. The electron is taken from its band's edge, though by this method it first traps itself in this crystal, by 1.02 eV, which would lower the zero-phonon line by as much. In our tests in GaN, this method's emission peaks were 0.15 to 0.9 eV too low.", "O₂ is taken as no richer than at 1000 K and 1 bar, and all else is at 0 K. With the Fermi level less than 2.18 eV below the conduction-band bottom its energy is below zero, so it would form until it had pushed the Fermi level back.", "The size correction reaches 2.6 eV, so the energy at a charge of −3 is less sure. Only the nearest neighbours are listed, so longer bonds may be left out. HSE06 often makes so wide a gap too narrow, by a few tenths of an eV or, in the widest, by over 2 eV, so levels may lie further from one edge or both than is given, and one just inside the true gap may be missed. The edges' error also passes into the formation energies of charged states, and of those with a shallow or localised carrier."], "on_the_method": {"known_error": "This sort of defect wasn't checked systematically, but donors' levels deeper than 0.1 eV were 0.4 eV from measured ones on average, and anion vacancies' 0.6 eV; formation energies were 0.5 eV off for Schottky and Frenkel pairs, nearly all in halides, and a like calculation of neutral oxygen vacancies was 0.8 eV off."}}, "run_times": {"this_property": ["Our DFT code, r²SCAN single point (21 atoms, 50 k-points): 8 s on 4 vCPUs (AMD EPYC).", "Our DFT code, HSE06 single point with band energies (21 atoms, 3×3×3 k-mesh, bands at 2 k-points): 46 s on 16 vCPUs (AMD EPYC).", "Our DFT code, r²SCAN single point with band energies (21 atoms, 80 k-points, bands at 4 k-points): 15 s on 4 vCPUs (AMD EPYC).", "Our DFT code, r²SCAN DFPT Γ-point phonons, permittivity and Born charges with their ground state (21 atoms, 50 k-points, further k-points of its own for the field's response): 28 s on 16 vCPUs (AMD EPYC).", "pydefect, finite-size charge corrections, 38 runs: 2 to 4 s each on 4 vCPUs, summing to 81 s.", "Its runs, timed or not, include those on the perfect crystal, and any on an element, but not those behind its hull of competing phases."]}}